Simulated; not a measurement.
{"material": "V on AlN(10-10)", "family": "contacts to nitride semiconductors", "design": {"semiconductor": "AlN", "face": "(10-10)", "contact": "V"}, "name": "V on AlN(10-10)", "semiconductor": "AlN", "semiconductor_face": "(10-10)", "contact": "V", "contact_structure": "bcc", "contact_space_group": "Im-3m", "spin": "none, so any magnetic order is left out", "terminating_element": null, "segregated_element": null, "method": "Periodic cells of alternating semiconductor and contact, each with two interfaces and its own orientation of the contact, which takes the strain. The learned potential PET-MAD chose each cell's endings and arrangement. Our DFT code then relaxed all but the semiconductor's middle in r²SCAN (PAW, 480 eV). A barrier joins r²SCAN's Fermi level to the bulk's HSE06 band edges through the electrostatic potential in that middle, with spin–orbit coupling in the valence edge. It and the interface energy are means of the cell's two interfaces. The interface energy is against the bulk semiconductor and the strained contact, whose strain energy is the learned potential's, at the chemical potentials given, which are in the middle of any range that is left free, and against the pure element for any added atoms. That with no reservoir has each cell at the potentials that favour it least, of those that the two crystals allow. A relaxation has settled once its forces are under 0.12 eV/Å and the next step promises under 0.03 eV, or once they are under 0.35 eV/Å and two steps have gained under 0.03 eV.", "check_against_measurements": {"summary": "This method failed its comparison with measurements on such contacts. Against published electron barriers of 13 contacts on GaN and AlN, it was 1.16 eV off (root mean square), though studies of n-type and p-type layers differ by more than that among themselves. Within one study, the difference between two contacts was 1.00 eV off, which is worse than the 0.42 eV of predicting none. AlGaN₂, BN, most compounds and interface energies are unchecked. That comparison came before the search was made to favour stoichiometric faces, and a rerun of most of its cases was still worse than predicting none. The calculated gaps of GaN and AlN are 3.15 and 5.61 eV, against a measured 3.43 (Liu et al., MRS Proceedings) and 6.02 (Physical Review B 82, 075208, 2010). So these values are this method's, and aren't known to be a real contact's.", "properties": {}}, "notes": ["every interface is clean and at 0 K; the search lets the outer 3 to 4 Å of each crystal mix, which for a reactive metal can take up most or all of the contact, as that may be only 11 Å thick", "the search is short and can miss the lowest arrangement, and the barriers have no image lowering or band bending", "the k-mesh is shifted to leave out the zone's centre, so states at a band's very edge aren't sampled; a negative barrier means that the Fermi level lies in the band, and its size is rough", "VASP supplied the band edges' small steps from the k-mesh to the true extrema, and the spin–orbit shift", "in choosing the cells, any more or less N than a stoichiometric face has was priced at whichever end of the semiconductor's range of chemical potentials favours it least"], "electron_barrier_eV": 2.34, "hole_barrier_eV": 3.27, "hse06_band_gap_eV": 5.61, "interface_energy_J_per_m2": 2.21, "interface_energy_with_no_reservoir_J_per_m2": 2.28, "values_are": "means over the cells", "cells_without_a_result": 0, "barrier_standard_error_eV": 0.14, "barrier_standard_error_is": "from the 0.27 eV by which such a contact's cells usually scatter", "chemical_potentials_against_the_elements_eV": {"Al": -1.63, "N": -1.63, "V": 0.0}, "cells": [{"contact_face": "(310)", "contact_strains_percent": [5.5, 4.2], "area_angstrom2": 61.8, "formula": "Al80N80V56", "electron_barrier_eV": 2.2, "hole_barrier_eV": 3.41, "interface_energy_J_per_m2": 2.09, "rough_electron_barriers_at_the_semiconductors_upper_and_lower_faces_from_the_field_in_its_middle_eV": [2.41, 1.99], "k_mesh": [4, 4, 1], "largest_force_eV_per_angstrom": 0.051, "relaxation_settled": true, "thickest_mixed_layer_angstrom": 0.0, "contact_atoms": 56, "contact_atoms_over_3.6_angstrom_from_the_semiconductors": 32, "structure_from_the_learned_potential": {"lattice_angstrom": [[6.212, 0.0, 0.0], [0.0, 9.947, 0.0], [-0.018, -2.4, 39.672]], "species": ["V", "V", "V", "V", "V", "V", "V", "V", "V", "V", "V", "V", "V", "V", "V", "V", "Al", "Al", "Al", "Al", "N", "N", "N", "N", "N", "N", "N", "N", "Al", "Al", "Al", "Al", "N", "N", "N", "N", "Al", "Al", "Al", "Al", "N", "N", "N", "N", "Al", "Al", "Al", "Al", "N", "N", "N", "N", "Al", "Al", "Al", "Al", "Al", "N", "Al", "N", "Al", "N", "Al", "N", "Al", "N", "Al", "N", "Al", "N", "Al", "N", "Al", "N", "Al", "N", "Al", "N", "Al", "N", "Al", "N", "Al", "N", "Al", "N", "Al", "N", "Al", "N", "Al", "N", "Al", "N", "Al", "N", "Al", "N", "Al", "N", "Al", "N", "Al", "N", "Al", "N", "Al", "N", "Al", "N", "Al", "N", "Al", "N", "Al", "N", "Al", "N", "Al", "N", "Al", "N", "Al", "N", "Al", "N", "Al", "N", "Al", "N", "Al", "N", "Al", "N", "Al", "N", "Al", "Al", "Al", "Al", "N", "N", "N", "N", "N", "N", "N", "N", "Al", "Al", "Al", "Al", "Al", "Al", "Al", "Al", "N", "N", "N", "N", "N", "N", "N", "Al", "Al", "N", "Al", "Al", "Al", "Al", "Al", "Al", "N", "N", "N", "N", "V", "V", "V", "V", "V", "V", "V", "V", "V", "V", "V", "V", "V", "V", "V", "V", "V", "V", "V", "V", "V", "V", "V", "V", "V", "V", "V", "V", "V", "V", "V", "V", "V", "V", "V", "V", "V", "V", "V", "V"], "cartesian_positions_angstrom": [[0.794, 0.449, -16.644], [3.9, 0.449, -16.644], [5.42, 5.424, -16.643], [2.314, 5.424, -16.643], [2.452, 8.37, -15.687], [5.558, 8.37, -15.687], [3.759, 3.396, -15.685], [0.653, 3.396, -15.685], [5.366, 1.429, -14.941], [2.26, 1.429, -14.941], [3.951, 6.405, -14.939], [0.845, 6.405, -14.939], [1.022, 9.583, -13.929], [4.128, 9.583, -13.929], [2.075, 4.61, -13.929], [5.181, 4.61, -13.929], [5.876, 7.43, -13.028], [2.77, 7.43, -13.028], [0.336, 2.456, -13.027], [3.442, 2.456, -13.027], [0.398, 5.589, -13.008], [3.504, 5.589, -13.008], [2.698, 0.62, -13.006], [5.804, 0.62, -13.006], [0.062, 3.08, -11.247], [3.168, 3.08, -11.247], [6.148, 8.055, -11.247], [3.042, 8.055, -11.247], [2.976, 9.961, -11.208], [3.233, 4.986, -11.207], [0.127, 4.986, -11.207], [6.082, 9.961, -11.208], [1.448, 0.594, -10.317], [4.554, 0.594, -10.317], [1.654, 5.567, -10.317], [4.76, 5.567, -10.317], [1.592, 2.487, -10.305], [1.512, 7.462, -10.306], [4.698, 2.487, -10.305], [4.617, 7.462, -10.306], [1.534, 8.055, -8.537], [4.676, 3.082, -8.536], [4.64, 8.055, -8.537], [1.57, 3.082, -8.536], [1.517, 9.952, -8.501], [1.587, 4.979, -8.501], [4.623, 9.952, -8.501], [4.693, 4.979, -8.501], [6.183, 0.597, -7.627], [3.077, 0.597, -7.627], [0.027, 5.57, -7.627], [3.132, 5.57, -7.627], [3.095, 7.467, -7.616], [6.201, 7.467, -7.616], [3.116, 2.493, -7.616], [0.01, 2.493, -7.616], [3.102, 0.013, -5.817], [3.104, 8.061, -5.839], [3.11, 4.986, -5.818], [3.108, 3.088, -5.839], [6.208, 0.013, -5.817], [6.21, 8.061, -5.839], [6.216, 4.986, -5.818], [6.214, 3.088, -5.839], [1.553, 7.475, -4.931], [1.553, 5.576, -4.931], [1.553, 2.501, -4.931], [1.553, 0.602, -4.931], [4.659, 7.475, -4.931], [4.659, 5.576, -4.931], [4.659, 2.501, -4.931], [4.659, 0.602, -4.931], [4.659, 0.014, -3.138], [4.659, 8.062, -3.138], [4.659, 4.988, -3.138], [4.659, 3.089, -3.138], [1.553, 0.014, -3.138], [1.553, 8.062, -3.138], [1.553, 4.988, -3.138], [1.553, 3.089, -3.138], [3.106, 7.475, -2.242], [3.106, 5.576, -2.242], [3.106, 2.501, -2.242], [3.106, 0.602, -2.242], [6.212, 7.475, -2.242], [6.212, 5.576, -2.242], [6.212, 2.501, -2.242], [6.212, 0.602, -2.242], [6.212, 0.014, -0.448], [6.212, 8.062, -0.448], [6.212, 4.988, -0.448], [6.212, 3.089, -0.448], [3.106, 0.014, -0.448], [3.106, 8.062, -0.448], [3.106, 4.988, -0.448], [3.106, 3.089, -0.448], [4.659, 7.475, 0.448], [4.659, 5.576, 0.448], [4.659, 2.501, 0.448], [4.659, 0.602, 0.448], [1.553, 7.475, 0.448], [1.553, 5.576, 0.448], [1.553, 2.501, 0.448], [1.553, 0.602, 0.448], [1.553, 0.014, 2.242], [1.553, 8.062, 2.242], [1.553, 4.988, 2.242], [1.553, 3.089, 2.242], [4.659, 0.014, 2.242], [4.659, 8.062, 2.242], [4.659, 4.988, 2.242], [4.659, 3.089, 2.242], [6.212, 7.475, 3.138], [6.212, 5.576, 3.138], [6.212, 2.501, 3.138], [6.212, 0.602, 3.138], [3.106, 7.475, 3.138], [3.106, 5.576, 3.138], [3.106, 2.501, 3.138], [3.106, 0.602, 3.138], [3.106, 0.014, 4.931], [3.106, 8.062, 4.931], [3.106, 4.988, 4.931], [3.106, 3.089, 4.931], [6.212, 0.014, 4.931], [6.212, 8.062, 4.931], [6.212, 4.988, 4.931], [6.212, 3.089, 4.931], [1.556, 7.474, 5.821], [1.548, 5.576, 5.836], [1.55, 2.501, 5.821], [1.557, 0.602, 5.836], [4.662, 7.474, 5.82], [4.654, 5.576, 5.836], [4.656, 2.501, 5.821], [4.663, 0.602, 5.836], [4.63, 4.984, 7.615], [1.584, 9.957, 7.615], [4.69, 9.957, 7.615], [1.524, 4.984, 7.615], [1.527, 3.086, 7.628], [4.633, 3.086, 7.628], [1.581, 8.06, 7.628], [4.687, 8.06, 7.628], [6.177, 5.572, 8.53], [0.036, 0.598, 8.531], [3.142, 0.598, 8.531], [3.071, 5.572, 8.53], [3.077, 2.497, 8.508], [3.137, 7.47, 8.508], [0.031, 7.47, 8.508], [6.183, 2.497, 8.508], [0.115, 9.949, 10.303], [3.221, 9.949, 10.303], [6.101, 4.975, 10.303], [2.995, 4.975, 10.303], [3.012, 3.085, 10.321], [3.204, 8.059, 10.321], [0.098, 8.059, 10.321], [6.118, 3.085, 10.321], [1.424, 5.58, 11.221], [4.53, 5.58, 11.221], [1.685, 0.606, 11.222], [1.654, 7.465, 11.212], [4.76, 7.465, 11.212], [4.791, 0.606, 11.222], [4.561, 2.492, 11.213], [1.455, 2.492, 11.213], [1.059, 5.135, 13.026], [4.164, 5.135, 13.026], [5.154, 0.162, 13.028], [2.048, 0.162, 13.028], [5.186, 7.98, 13.023], [2.08, 7.98, 13.023], [4.133, 3.007, 13.022], [1.027, 3.007, 13.022], [5.655, 3.353, 14.094], [2.549, 3.353, 14.094], [3.664, 8.325, 14.094], [0.558, 8.325, 14.094], [5.488, 6.39, 14.856], [2.382, 6.39, 14.856], [3.827, 1.418, 14.857], [0.721, 1.418, 14.857], [3.988, 4.498, 15.9], [0.883, 4.498, 15.9], [2.216, 9.471, 15.901], [5.322, 9.471, 15.901], [2.358, 2.407, 16.694], [5.464, 2.407, 16.694], [0.742, 7.381, 16.695], [3.848, 7.381, 16.695], [5.465, 5.371, 17.643], [2.359, 5.371, 17.643], [0.739, 0.396, 17.643], [3.844, 0.396, 17.643], [0.791, 3.312, 18.534], [3.897, 3.312, 18.534], [2.302, 8.286, 18.534], [5.408, 8.286, 18.534], [2.31, 1.271, 19.433], [5.416, 1.271, 19.433], [3.886, 6.245, 19.432], [0.78, 6.245, 19.432], [3.86, 9.167, 20.332], [0.754, 9.167, 20.332], [5.437, 4.193, 20.331], [2.331, 4.193, 20.331], [5.444, 7.126, 21.231], [2.338, 7.126, 21.231], [0.742, 2.153, 21.232], [3.848, 2.153, 21.232], [0.801, 5.093, 22.108], [3.907, 5.093, 22.108], [2.275, 0.119, 22.109], [5.381, 0.119, 22.109]]}, "structure_relaxed_in_r2scan": {"lattice_angstrom": [[6.212, 0.0, 0.0], [0.0, 9.947, 0.0], [-0.01, -2.416, 39.514]], "species": ["V", "V", "V", "V", "V", "V", "V", "V", "V", "V", "V", "V", "V", "V", "V", "V", "Al", "Al", "Al", "Al", "N", "N", "N", "N", "N", "N", "N", "N", "Al", "Al", "Al", "Al", "N", "N", "N", "N", "Al", "Al", "Al", "Al", "N", "N", "N", "N", "Al", "Al", "Al", "Al", "N", "N", "N", "N", "Al", "Al", "Al", "Al", "Al", "N", "Al", "N", "Al", "N", "Al", "N", "Al", "N", "Al", "N", "Al", "N", "Al", "N", "Al", "N", "Al", "N", "Al", "N", "Al", "N", "Al", "N", "Al", "N", "Al", "N", "Al", "N", "Al", "N", "Al", "N", "Al", "N", "Al", "N", "Al", "N", "Al", "N", "Al", "N", "Al", "N", "Al", "N", "Al", "N", "Al", "N", "Al", "N", "Al", "N", "Al", "N", "Al", "N", "Al", "N", "Al", "N", "Al", "N", "Al", "N", "Al", "N", "Al", "N", "Al", "N", "Al", "N", "Al", "N", "Al", "Al", "Al", "Al", "N", "N", "N", "N", "N", "N", "N", "N", "Al", "Al", "Al", "Al", "Al", "Al", "Al", "Al", "N", "N", "N", "N", "N", "N", "N", "Al", "Al", "N", "Al", "Al", "Al", "Al", "Al", "Al", "N", "N", "N", "N", "V", "V", "V", "V", "V", "V", "V", "V", "V", "V", "V", "V", "V", "V", "V", "V", "V", "V", "V", "V", "V", "V", "V", "V", "V", "V", "V", "V", "V", "V", "V", "V", "V", "V", "V", "V", "V", "V", "V", "V"], "cartesian_positions_angstrom": [[0.801, 0.386, -16.641], [3.907, 0.386, -16.641], [5.413, 5.36, -16.641], [2.307, 5.36, -16.641], [2.411, 8.337, -15.671], [5.517, 8.337, -15.671], [3.801, 3.364, -15.672], [0.696, 3.364, -15.672], [5.382, 1.339, -14.965], [2.277, 1.339, -14.965], [3.936, 6.313, -14.965], [0.83, 6.313, -14.965], [1.062, 9.562, -13.933], [4.168, 9.562, -13.933], [2.044, 4.588, -13.934], [5.15, 4.588, -13.934], [5.893, 7.418, -13.039], [2.787, 7.418, -13.039], [0.318, 2.445, -13.038], [3.424, 2.445, -13.038], [0.405, 5.611, -12.982], [3.511, 5.611, -12.982], [2.701, 0.638, -12.981], [5.807, 0.638, -12.981], [0.067, 3.091, -11.242], [3.173, 3.092, -11.242], [6.145, 8.065, -11.242], [3.039, 8.065, -11.242], [2.974, 9.97, -11.224], [3.238, 4.996, -11.224], [0.132, 4.996, -11.224], [6.08, 9.97, -11.224], [1.447, 0.605, -10.308], [4.553, 0.605, -10.308], [1.659, 5.579, -10.308], [4.765, 5.579, -10.308], [1.6, 2.497, -10.323], [1.506, 7.471, -10.323], [4.706, 2.497, -10.323], [4.612, 7.471, -10.323], [1.534, 8.065, -8.532], [4.678, 3.092, -8.532], [4.64, 8.065, -8.532], [1.572, 3.092, -8.532], [1.516, 9.964, -8.518], [1.59, 4.99, -8.518], [4.622, 9.964, -8.518], [4.696, 4.99, -8.518], [6.183, 0.605, -7.621], [3.077, 0.605, -7.621], [0.029, 5.578, -7.621], [3.135, 5.578, -7.621], [3.094, 7.476, -7.627], [6.2, 7.476, -7.627], [3.118, 2.502, -7.627], [0.012, 2.502, -7.627], [3.102, 0.015, -5.828], [3.103, 8.063, -5.833], [3.11, 4.988, -5.828], [3.108, 3.089, -5.833], [6.208, 0.015, -5.828], [6.209, 8.063, -5.833], [6.216, 4.988, -5.828], [6.214, 3.089, -5.833], [1.553, 7.475, -4.931], [1.553, 5.576, -4.931], [1.553, 2.501, -4.931], [1.553, 0.602, -4.931], [4.659, 7.475, -4.931], [4.659, 5.576, -4.931], [4.659, 2.501, -4.931], [4.659, 0.602, -4.931], [4.659, 0.014, -3.138], [4.659, 8.062, -3.138], [4.659, 4.988, -3.138], [4.659, 3.089, -3.138], [1.553, 0.014, -3.138], [1.553, 8.062, -3.138], [1.553, 4.988, -3.138], [1.553, 3.089, -3.138], [3.106, 7.475, -2.242], [3.106, 5.576, -2.242], [3.106, 2.501, -2.242], [3.106, 0.602, -2.242], [6.212, 7.475, -2.242], [6.212, 5.576, -2.242], [6.212, 2.501, -2.242], [6.212, 0.602, -2.242], [6.212, 0.014, -0.448], [6.212, 8.062, -0.448], [6.212, 4.988, -0.448], [6.212, 3.089, -0.448], [3.106, 0.014, -0.448], [3.106, 8.062, -0.448], [3.106, 4.988, -0.448], [3.106, 3.089, -0.448], [4.659, 7.475, 0.448], [4.659, 5.576, 0.448], [4.659, 2.501, 0.448], [4.659, 0.602, 0.448], [1.553, 7.475, 0.448], [1.553, 5.576, 0.448], [1.553, 2.501, 0.448], [1.553, 0.602, 0.448], [1.553, 0.014, 2.242], [1.553, 8.062, 2.242], [1.553, 4.988, 2.242], [1.553, 3.089, 2.242], [4.659, 0.014, 2.242], [4.659, 8.062, 2.242], [4.659, 4.988, 2.242], [4.659, 3.089, 2.242], [6.212, 7.475, 3.138], [6.212, 5.576, 3.138], [6.212, 2.501, 3.138], [6.212, 0.602, 3.138], [3.106, 7.475, 3.138], [3.106, 5.576, 3.138], [3.106, 2.501, 3.138], [3.106, 0.602, 3.138], [3.106, 0.014, 4.931], [3.106, 8.062, 4.931], [3.106, 4.988, 4.931], [3.106, 3.089, 4.931], [6.212, 0.014, 4.931], [6.212, 8.062, 4.931], [6.212, 4.988, 4.931], [6.212, 3.089, 4.931], [1.556, 7.476, 5.831], [1.549, 5.578, 5.829], [1.549, 2.502, 5.83], [1.557, 0.604, 5.829], [4.662, 7.476, 5.83], [4.654, 5.578, 5.829], [4.655, 2.502, 5.83], [4.663, 0.604, 5.829], [4.631, 4.991, 7.624], [1.581, 9.964, 7.624], [4.686, 9.964, 7.624], [1.525, 4.991, 7.624], [1.525, 3.093, 7.622], [4.631, 3.093, 7.622], [1.58, 8.066, 7.622], [4.686, 8.066, 7.622], [6.179, 5.582, 8.522], [0.033, 0.608, 8.522], [3.138, 0.608, 8.522], [3.073, 5.582, 8.522], [3.076, 2.507, 8.523], [3.136, 7.48, 8.524], [0.03, 7.48, 8.524], [6.181, 2.507, 8.523], [0.102, 9.964, 10.317], [3.208, 9.964, 10.317], [6.109, 4.99, 10.317], [3.004, 4.99, 10.317], [3.009, 3.101, 10.313], [3.202, 8.074, 10.313], [0.096, 8.074, 10.313], [6.115, 3.101, 10.313], [1.437, 5.594, 11.216], [4.543, 5.594, 11.216], [1.668, 0.62, 11.216], [1.653, 7.475, 11.222], [4.759, 7.475, 11.222], [4.774, 0.62, 11.216], [4.558, 2.501, 11.222], [1.452, 2.501, 11.222], [1.058, 5.117, 13.03], [4.164, 5.117, 13.03], [5.153, 0.143, 13.03], [2.047, 0.143, 13.03], [5.197, 8.03, 12.992], [2.092, 8.03, 12.992], [4.119, 3.056, 12.992], [1.013, 3.056, 12.992], [5.66, 3.291, 14.095], [2.554, 3.291, 14.095], [3.657, 8.264, 14.095], [0.551, 8.264, 14.095], [5.501, 6.312, 14.882], [2.395, 6.312, 14.882], [3.815, 1.339, 14.882], [0.709, 1.339, 14.882], [3.967, 4.419, 15.916], [0.861, 4.419, 15.916], [2.241, 9.392, 15.916], [5.347, 9.392, 15.916], [2.348, 2.352, 16.704], [5.454, 2.352, 16.704], [0.752, 7.325, 16.705], [3.858, 7.325, 16.705], [5.443, 5.281, 17.584], [2.337, 5.281, 17.584], [0.762, 0.307, 17.584], [3.868, 0.307, 17.584], [0.778, 3.233, 18.487], [3.884, 3.233, 18.487], [2.318, 8.206, 18.487], [5.424, 8.206, 18.487], [2.331, 1.194, 19.383], [5.436, 1.194, 19.383], [3.869, 6.168, 19.384], [0.763, 6.168, 19.384], [3.889, 9.091, 20.248], [0.783, 9.091, 20.248], [5.415, 4.117, 20.248], [2.309, 4.117, 20.248], [5.436, 7.045, 21.098], [2.33, 7.045, 21.098], [0.76, 2.072, 21.098], [3.866, 2.072, 21.098], [0.769, 5.055, 22.009], [3.875, 5.055, 22.009], [2.319, 0.082, 22.009], [5.425, 0.082, 22.009]]}}, {"contact_face": "(110)", "contact_strains_percent": [2.8, -4.5], "area_angstrom2": 61.8, "formula": "Al72N72V70", "electron_barrier_eV": 2.74, "hole_barrier_eV": 2.87, "interface_energy_J_per_m2": 2.27, "k_mesh": [4, 4, 1], "largest_force_eV_per_angstrom": 0.115, "relaxation_settled": true, "thickest_mixed_layer_angstrom": 0.0, "contact_atoms": 70, "contact_atoms_over_3.6_angstrom_from_the_semiconductors": 50, "structure_from_the_learned_potential": {"lattice_angstrom": [[3.106, 4.974, 0.0], [-9.318, 4.974, 0.0], [0.931, -2.476, 39.716]], "species": ["V", "V", "V", "V", "V", "V", "V", "V", "V", "V", "V", "V", "V", "V", "V", "V", "V", "V", "V", "V", "N", "N", "Al", "Al", "Al", "Al", "N", "N", "Al", "Al", "Al", "N", "N", "N", "Al", "N", "N", "N", "N", "Al", "Al", "N", "Al", "Al", "N", "N", "N", "N", "Al", "Al", "Al", "Al", "Al", "N", "Al", "N", "Al", "N", "Al", "N", "Al", "N", "Al", "N", "Al", "N", "Al", "N", "Al", "N", "Al", "N", "Al", "N", "Al", "N", "Al", "N", "Al", "N", "Al", "N", "Al", "N", "Al", "N", "Al", "N", "Al", "N", "Al", "N", "Al", "N", "Al", "N", "Al", "N", "Al", "N", "Al", "N", "Al", "N", "Al", "N", "Al", "N", "Al", "N", "Al", "N", "Al", "N", "Al", "N", "Al", "N", "Al", "N", "Al", "N", "Al", "N", "Al", "N", "Al", "N", "Al", "N", "Al", "N", "Al", "Al", "Al", "Al", "N", "N", "N", "N", "Al", "Al", "N", "Al", "Al", "N", "N", "N", "Al", "N", "N", "N", "N", "Al", "Al", "Al", "N", "N", "Al", "Al", "Al", "Al", "N", "N", "V", "V", "V", "V", "V", "V", "V", "V", "V", "V", "V", "V", "V", "V", "V", "V", "V", "V", "V", "V", "V", "V", "V", "V", "V", "V", "V", "V", "V", "V", "V", "V", "V", "V", "V", "V", "V", "V", "V", "V", "V", "V", "V", "V", "V", "V", "V", "V", "V", "V"], "cartesian_positions_angstrom": [[-2.327, 1.946, -15.608], [-1.746, 6.909, -15.578], [-0.807, 4.358, -15.589], [1.695, 4.331, -15.567], [-3.3, 4.406, -15.526], [0.148, 1.875, -15.52], [-4.244, 6.859, -15.474], [-5.148, 9.32, -15.466], [-6.711, 6.819, -15.458], [-5.785, 4.392, -15.458], [0.032, 5.678, -13.804], [-2.369, 5.71, -13.654], [-0.734, 0.613, -13.629], [-4.921, 5.639, -13.498], [-7.563, 5.567, -13.486], [-3.94, 3.12, -13.206], [0.806, 3.15, -13.209], [-1.566, 3.17, -13.194], [-3.376, 8.041, -13.056], [-6.003, 8.033, -13.048], [-0.019, 3.118, -11.33], [-3.098, 3.092, -11.327], [-0.007, 5.033, -11.245], [-3.127, 5.006, -11.223], [-6.211, 5.006, -11.164], [-6.187, 9.969, -11.154], [-3.105, 8.086, -11.15], [-6.21, 8.085, -11.137], [-1.554, 2.498, -10.35], [-1.536, 7.454, -10.327], [1.527, 2.506, -10.324], [1.551, 5.591, -10.31], [-1.56, 5.575, -10.312], [-4.656, 5.573, -10.286], [-4.655, 7.45, -10.288], [-7.76, 5.604, -10.283], [-1.555, 3.081, -8.567], [-4.646, 3.076, -8.546], [1.536, 3.088, -8.543], [-1.554, 4.979, -8.506], [1.546, 4.984, -8.501], [-4.658, 8.058, -8.518], [-4.655, 4.97, -8.486], [-7.764, 4.979, -8.481], [-0.004, 5.57, -7.625], [-0.006, 0.599, -7.624], [-3.102, 5.569, -7.622], [-6.21, 5.573, -7.62], [-3.101, 2.492, -7.624], [-0.008, 2.496, -7.624], [-6.22, 7.472, -7.618], [-3.099, 7.466, -7.617], [-3.104, 4.985, -5.816], [-3.104, 3.086, -5.843], [-0.0, 4.986, -5.818], [-0.003, 3.087, -5.842], [-6.211, 4.986, -5.814], [-3.103, 8.061, -5.838], [-0.001, 0.013, -5.816], [-6.215, 8.062, -5.838], [-4.659, 2.501, -4.931], [-1.553, 5.576, -4.931], [-1.553, 2.501, -4.931], [1.553, 5.576, -4.931], [-4.659, 7.475, -4.931], [-4.659, 5.576, -4.931], [1.553, 2.501, -4.931], [-7.765, 5.576, -4.931], [-1.553, 4.988, -3.138], [-1.553, 3.089, -3.138], [1.553, 4.988, -3.138], [1.553, 3.089, -3.138], [-4.659, 4.988, -3.138], [-4.659, 3.089, -3.138], [-7.765, 4.988, -3.138], [-4.659, 8.062, -3.138], [-3.106, 2.501, -2.242], [0.0, 5.576, -2.242], [0.0, 2.501, -2.242], [0.0, 0.602, -2.242], [-3.106, 7.475, -2.242], [-3.106, 5.576, -2.242], [-6.212, 7.475, -2.242], [-6.212, 5.576, -2.242], [0.0, 4.988, -0.448], [0.0, 3.089, -0.448], [0.0, 0.014, -0.448], [-6.212, 8.062, -0.448], [-3.106, 4.988, -0.448], [-3.106, 3.089, -0.448], [-6.212, 4.988, -0.448], [-3.106, 8.062, -0.448], [-1.553, 2.501, 0.448], [1.553, 5.576, 0.448], [1.553, 2.501, 0.448], [-7.765, 5.576, 0.448], [-4.659, 2.501, 0.448], [-1.553, 5.576, 0.448], [-4.659, 7.475, 0.448], [-4.659, 5.576, 0.448], [1.553, 4.988, 2.242], [1.553, 3.089, 2.242], [-7.765, 4.988, 2.242], [-4.659, 8.062, 2.242], [-1.553, 4.988, 2.242], [-1.553, 3.089, 2.242], [-4.659, 4.988, 2.242], [-4.659, 3.089, 2.242], [0.0, 2.501, 3.138], [0.0, 0.602, 3.138], [-6.212, 7.475, 3.138], [-6.212, 5.576, 3.138], [-3.106, 2.501, 3.138], [0.0, 5.576, 3.138], [-3.106, 7.475, 3.138], [-3.106, 5.576, 3.138], [0.0, 0.014, 4.931], [-6.212, 8.062, 4.931], [-6.212, 4.988, 4.931], [-3.106, 8.062, 4.931], [0.0, 4.988, 4.931], [0.0, 3.089, 4.931], [-3.106, 4.988, 4.931], [-3.106, 3.089, 4.931], [1.552, 2.501, 5.816], [-7.768, 5.576, 5.838], [-4.658, 7.474, 5.814], [-4.656, 5.576, 5.837], [-1.553, 2.5, 5.818], [1.55, 5.575, 5.842], [-4.657, 2.5, 5.816], [-1.551, 5.574, 5.842], [-4.65, 4.982, 7.617], [-7.77, 4.987, 7.619], [1.546, 4.985, 7.624], [-1.546, 4.981, 7.624], [-4.655, 8.062, 7.619], [-4.653, 3.084, 7.621], [-1.554, 3.086, 7.625], [1.55, 3.088, 7.624], [-6.209, 7.469, 8.482], [-3.1, 7.461, 8.486], [-6.209, 5.574, 8.518], [-0.004, 2.5, 8.501], [-3.105, 2.495, 8.505], [-0.015, 0.604, 8.543], [-3.092, 5.567, 8.545], [-0.001, 5.571, 8.567], [-6.205, 4.967, 10.289], [-6.205, 8.093, 10.284], [-3.099, 8.064, 10.286], [0.001, 3.107, 10.31], [-3.109, 3.092, 10.31], [-6.235, 9.968, 10.324], [-3.085, 4.971, 10.327], [0.001, 4.987, 10.351], [-7.762, 5.599, 11.14], [-4.655, 5.603, 11.151], [-7.738, 7.486, 11.157], [-4.654, 7.498, 11.164], [-1.57, 7.497, 11.22], [-1.557, 2.547, 11.244], [-1.543, 5.583, 11.326], [1.536, 5.604, 11.328], [-7.553, 5.547, 13.052], [-4.926, 5.558, 13.058], [-0.014, 5.662, 13.195], [-0.747, 0.659, 13.204], [-2.388, 5.614, 13.206], [-6.009, 8.053, 13.488], [-3.364, 8.126, 13.5], [0.817, 3.097, 13.632], [-3.92, 3.225, 13.655], [-1.519, 3.189, 13.803], [-4.23, 6.878, 15.46], [-5.157, 9.305, 15.46], [-6.7, 6.831, 15.468], [-5.792, 4.375, 15.477], [1.699, 4.363, 15.521], [-1.743, 6.894, 15.526], [0.143, 1.842, 15.567], [-2.359, 1.872, 15.592], [-3.293, 4.428, 15.58], [-0.773, 4.436, 15.609], [-0.636, 0.629, 17.683], [-3.46, 8.111, 17.686], [-7.474, 5.604, 17.655], [0.916, 3.118, 17.718], [-0.033, 5.626, 17.704], [-4.086, 3.148, 17.729], [-5.011, 5.624, 17.662], [-5.923, 8.09, 17.68], [-1.585, 3.137, 17.755], [-2.533, 5.639, 17.697], [0.129, 1.881, 19.851], [-5.782, 4.38, 19.862], [-6.7, 6.852, 19.848], [1.684, 4.371, 19.848], [-2.37, 1.897, 19.867], [-3.306, 4.391, 19.872], [-4.226, 6.865, 19.861], [-5.147, 9.34, 19.85], [-0.815, 4.386, 19.863], [-1.753, 6.877, 19.871], [0.903, 3.137, 21.961], [-4.994, 5.617, 22.064], [-5.917, 8.098, 21.995], [-0.652, 0.652, 22.015], [-1.601, 3.15, 21.992], [-2.53, 5.634, 22.061], [-3.442, 8.102, 22.036], [-7.471, 5.609, 22.034], [-0.048, 5.641, 22.025], [-4.085, 3.147, 22.035]]}, "structure_relaxed_in_r2scan": {"lattice_angstrom": [[3.106, 4.974, 0.0], [-9.318, 4.974, 0.0], [0.949, -2.447, 39.635]], "species": ["V", "V", "V", "V", "V", "V", "V", "V", "V", "V", "V", "V", "V", "V", "V", "V", "V", "V", "V", "V", "N", "N", "Al", "Al", "Al", "Al", "N", "N", "Al", "Al", "Al", "N", "N", "N", "Al", "N", "N", "N", "N", "Al", "Al", "N", "Al", "Al", "N", "N", "N", "N", "Al", "Al", "Al", "Al", "Al", "N", "Al", "N", "Al", "N", "Al", "N", "Al", "N", "Al", "N", "Al", "N", "Al", "N", "Al", "N", "Al", "N", "Al", "N", "Al", "N", "Al", "N", "Al", "N", "Al", "N", "Al", "N", "Al", "N", "Al", "N", "Al", "N", "Al", "N", "Al", "N", "Al", "N", "Al", "N", "Al", "N", "Al", "N", "Al", "N", "Al", "N", "Al", "N", "Al", "N", "Al", "N", "Al", "N", "Al", "N", "Al", "N", "Al", "N", "Al", "N", "Al", "N", "Al", "N", "Al", "N", "Al", "N", "Al", "N", "Al", "Al", "Al", "Al", "N", "N", "N", "N", "Al", "Al", "N", "Al", "Al", "N", "N", "N", "Al", "N", "N", "N", "N", "Al", "Al", "Al", "N", "N", "Al", "Al", "Al", "Al", "N", "N", "V", "V", "V", "V", "V", "V", "V", "V", "V", "V", "V", "V", "V", "V", "V", "V", "V", "V", "V", "V", "V", "V", "V", "V", "V", "V", "V", "V", "V", "V", "V", "V", "V", "V", "V", "V", "V", "V", "V", "V", "V", "V", "V", "V", "V", "V", "V", "V", "V", "V"], "cartesian_positions_angstrom": [[-2.348, 1.977, -15.669], [-1.741, 6.93, -15.644], [-0.769, 4.34, -15.637], [1.705, 4.314, -15.594], [-3.272, 4.409, -15.546], [0.115, 1.883, -15.532], [-4.232, 6.842, -15.503], [-5.152, 9.314, -15.481], [-6.729, 6.793, -15.464], [-5.777, 4.401, -15.481], [0.011, 5.67, -13.839], [-2.343, 5.714, -13.703], [-0.762, 0.584, -13.695], [-4.884, 5.647, -13.542], [-7.542, 5.562, -13.537], [-3.908, 3.156, -13.219], [0.79, 3.107, -13.231], [-1.562, 3.162, -13.26], [-3.35, 8.037, -13.048], [-6.029, 8.011, -13.044], [-0.01, 3.116, -11.299], [-3.103, 3.125, -11.295], [-0.001, 5.03, -11.271], [-3.133, 5.037, -11.243], [-6.204, 5.036, -11.184], [-6.18, 9.999, -11.2], [-3.109, 8.102, -11.136], [-6.208, 8.097, -11.129], [-1.556, 2.513, -10.36], [-1.534, 7.466, -10.344], [1.53, 2.511, -10.333], [1.552, 5.605, -10.308], [-1.554, 5.584, -10.309], [-4.655, 5.593, -10.263], [-4.657, 7.466, -10.295], [-7.759, 5.612, -10.266], [-1.554, 3.092, -8.55], [-4.648, 3.082, -8.532], [1.54, 3.099, -8.528], [-1.553, 4.989, -8.526], [1.55, 4.995, -8.524], [-4.658, 8.067, -8.5], [-4.656, 4.977, -8.499], [-7.764, 4.987, -8.498], [-0.001, 5.577, -7.622], [-0.005, 0.606, -7.617], [-3.1, 5.573, -7.615], [-6.21, 5.576, -7.609], [-3.1, 2.5, -7.633], [-0.006, 2.505, -7.633], [-6.219, 7.477, -7.627], [-3.099, 7.471, -7.626], [-3.104, 4.987, -5.828], [-3.104, 3.087, -5.832], [-0.0, 4.989, -5.832], [-0.002, 3.089, -5.831], [-6.212, 4.987, -5.824], [-3.103, 8.062, -5.826], [-0.002, 0.015, -5.829], [-6.214, 8.063, -5.826], [-4.659, 2.501, -4.931], [-1.553, 5.576, -4.931], [-1.553, 2.501, -4.931], [1.553, 5.576, -4.931], [-4.659, 7.475, -4.931], [-4.659, 5.576, -4.931], [1.553, 2.501, -4.931], [-7.765, 5.576, -4.931], [-1.553, 4.988, -3.138], [-1.553, 3.089, -3.138], [1.553, 4.988, -3.138], [1.553, 3.089, -3.138], [-4.659, 4.988, -3.138], [-4.659, 3.089, -3.138], [-7.765, 4.988, -3.138], [-4.659, 8.062, -3.138], [-3.106, 2.501, -2.242], [0.0, 5.576, -2.242], [0.0, 2.501, -2.242], [0.0, 0.602, -2.242], [-3.106, 7.475, -2.242], [-3.106, 5.576, -2.242], [-6.212, 7.475, -2.242], [-6.212, 5.576, -2.242], [0.0, 4.988, -0.448], [0.0, 3.089, -0.448], [0.0, 0.014, -0.448], [-6.212, 8.062, -0.448], [-3.106, 4.988, -0.448], [-3.106, 3.089, -0.448], [-6.212, 4.988, -0.448], [-3.106, 8.062, -0.448], [-1.553, 2.501, 0.448], [1.553, 5.576, 0.448], [1.553, 2.501, 0.448], [-7.765, 5.576, 0.448], [-4.659, 2.501, 0.448], [-1.553, 5.576, 0.448], [-4.659, 7.475, 0.448], [-4.659, 5.576, 0.448], [1.553, 4.988, 2.242], [1.553, 3.089, 2.242], [-7.765, 4.988, 2.242], [-4.659, 8.062, 2.242], [-1.553, 4.988, 2.242], [-1.553, 3.089, 2.242], [-4.659, 4.988, 2.242], [-4.659, 3.089, 2.242], [0.0, 2.501, 3.138], [0.0, 0.602, 3.138], [-6.212, 7.475, 3.138], [-6.212, 5.576, 3.138], [-3.106, 2.501, 3.138], [0.0, 5.576, 3.138], [-3.106, 7.475, 3.138], [-3.106, 5.576, 3.138], [0.0, 0.014, 4.931], [-6.212, 8.062, 4.931], [-6.212, 4.988, 4.931], [-3.106, 8.062, 4.931], [0.0, 4.988, 4.931], [0.0, 3.089, 4.931], [-3.106, 4.988, 4.931], [-3.106, 3.089, 4.931], [1.551, 2.502, 5.83], [-7.768, 5.576, 5.828], [-4.659, 7.474, 5.825], [-4.656, 5.574, 5.827], [-1.553, 2.502, 5.833], [1.551, 5.576, 5.832], [-4.657, 2.5, 5.828], [-1.551, 5.574, 5.832], [-4.654, 4.984, 7.627], [-7.774, 4.99, 7.629], [1.546, 4.991, 7.635], [-1.548, 4.986, 7.635], [-4.659, 8.063, 7.61], [-4.655, 3.085, 7.616], [-1.555, 3.089, 7.624], [1.546, 3.092, 7.618], [-6.213, 7.474, 8.501], [-3.106, 7.464, 8.5], [-6.213, 5.58, 8.503], [-0.004, 2.508, 8.528], [-3.106, 2.501, 8.527], [-0.014, 0.612, 8.532], [-3.096, 5.568, 8.532], [-0.001, 5.577, 8.552], [-6.215, 4.98, 10.297], [-6.211, 8.098, 10.27], [-3.107, 8.079, 10.265], [-0.003, 3.116, 10.313], [-3.109, 3.095, 10.311], [-6.238, 9.972, 10.339], [-3.091, 4.976, 10.343], [-0.004, 4.998, 10.362], [-7.764, 5.61, 11.136], [-4.665, 5.615, 11.135], [-7.737, 7.513, 11.209], [-4.657, 7.522, 11.186], [-1.583, 7.519, 11.238], [-1.556, 2.542, 11.279], [-1.553, 5.608, 11.29], [1.54, 5.601, 11.308], [-7.582, 5.52, 13.053], [-4.899, 5.544, 13.046], [0.008, 5.64, 13.265], [-0.755, 0.614, 13.246], [-2.342, 5.629, 13.211], [-5.982, 8.049, 13.553], [-3.321, 8.135, 13.534], [0.8, 3.06, 13.717], [-3.889, 3.221, 13.688], [-1.537, 3.169, 13.848], [-4.214, 6.892, 15.477], [-5.165, 9.276, 15.484], [-6.693, 6.83, 15.504], [-5.777, 4.364, 15.489], [1.677, 4.363, 15.557], [-1.712, 6.893, 15.534], [0.158, 1.823, 15.627], [-2.319, 1.85, 15.65], [-3.286, 4.447, 15.622], [-0.792, 4.458, 15.675], [-0.605, 0.612, 17.704], [-3.459, 8.108, 17.671], [-7.435, 5.584, 17.64], [0.928, 3.114, 17.724], [-0.043, 5.625, 17.694], [-4.104, 3.146, 17.716], [-5.024, 5.625, 17.627], [-5.9, 8.076, 17.681], [-1.598, 3.139, 17.791], [-2.576, 5.653, 17.665], [0.18, 1.884, 19.821], [-5.789, 4.375, 19.827], [-6.642, 6.852, 19.814], [1.669, 4.353, 19.813], [-2.365, 1.9, 19.83], [-3.366, 4.384, 19.825], [-4.211, 6.871, 19.824], [-5.126, 9.337, 19.815], [-0.876, 4.366, 19.826], [-1.775, 6.879, 19.825], [0.936, 3.161, 21.852], [-4.965, 5.618, 22.02], [-5.877, 8.118, 21.925], [-0.627, 0.672, 21.95], [-1.605, 3.158, 21.914], [-2.562, 5.649, 22.004], [-3.439, 8.111, 21.976], [-7.411, 5.62, 21.979], [-0.08, 5.661, 21.944], [-4.114, 3.156, 21.963]]}}, {"contact_face": "(211)", "contact_strains_percent": [6.9, -0.4], "area_angstrom2": 46.3, "formula": "Al58N59V44", "electron_barrier_eV": 2.23, "hole_barrier_eV": 3.38, "interface_energy_J_per_m2": 2.09, "rough_electron_barriers_at_the_semiconductors_upper_and_lower_faces_from_the_field_in_its_middle_eV": [1.93, 2.53], "k_mesh": [6, 4, 1], "largest_force_eV_per_angstrom": 0.061, "relaxation_settled": true, "thickest_mixed_layer_angstrom": 0.4, "contact_atoms": 44, "contact_atoms_over_3.6_angstrom_from_the_semiconductors": 22, "structure_from_the_learned_potential": {"lattice_angstrom": [[0.0, 4.974, 0.0], [-9.318, 0.0, 0.0], [0.843, 0.087, 39.423]], "species": ["V", "V", "V", "V", "V", "V", "V", "V", "V", "V", "V", "V", "N", "N", "Al", "Al", "Al", "N", "Al", "Al", "N", "N", "N", "N", "Al", "Al", "N", "Al", "Al", "N", "Al", "N", "Al", "N", "N", "N", "N", "Al", "Al", "Al", "Al", "N", "Al", "N", "Al", "N", "Al", "N", "Al", "N", "Al", "N", "Al", "N", "Al", "N", "Al", "N", "Al", "N", "Al", "N", "Al", "N", "Al", "N", "Al", "N", "Al", "N", "Al", "N", "Al", "N", "Al", "N", "Al", "N", "Al", "N", "Al", "N", "Al", "N", "Al", "N", "Al", "N", "Al", "N", "Al", "N", "Al", "N", "Al", "N", "Al", "N", "Al", "N", "Al", "Al", "Al", "N", "N", "N", "N", "Al", "N", "Al", "Al", "N", "Al", "Al", "N", "N", "N", "Al", "N", "Al", "Al", "N", "Al", "N", "V", "Al", "N", "N", "N", "Al", "V", "V", "V", "V", "V", "V", "V", "V", "V", "V", "V", "V", "V", "V", "V", "V", "V", "V", "V", "V", "V", "V", "V", "V", "V", "V", "V", "V", "V", "V", "V"], "cartesian_positions_angstrom": [[-3.979, 3.812, -16.388], [-1.654, 5.049, -16.142], [-8.601, 1.305, -16.088], [-6.29, 2.597, -16.059], [-5.886, 0.313, -15.07], [-1.352, 2.811, -15.014], [-3.695, 1.556, -14.985], [-8.203, 3.992, -14.821], [-3.732, 4.183, -14.195], [-7.725, 1.436, -13.84], [-1.18, 0.431, -13.849], [-6.01, 3.075, -13.337], [-6.779, 4.842, -13.305], [-2.992, 0.528, -13.02], [-0.168, 2.863, -12.826], [-2.787, 2.357, -12.8], [-6.282, 4.945, -11.324], [-6.17, 3.053, -11.313], [-0.031, 0.094, -11.185], [-3.105, 4.942, -11.198], [-3.064, 3.064, -11.121], [-9.324, 3.19, -11.022], [-4.712, 0.564, -10.418], [-7.751, 0.625, -10.362], [-4.67, 2.462, -10.339], [-7.723, 2.517, -10.332], [-1.587, 0.625, -10.275], [-1.534, 2.508, -10.184], [-4.68, 4.967, -8.548], [-4.666, 3.066, -8.561], [-7.76, 4.985, -8.525], [-7.741, 3.088, -8.542], [-1.559, 4.983, -8.469], [-1.556, 3.096, -8.445], [-6.21, 0.595, -7.645], [-3.136, 0.595, -7.638], [-9.306, 0.606, -7.631], [-6.207, 2.494, -7.621], [-9.295, 2.505, -7.603], [-3.126, 2.493, -7.603], [-6.211, 0.013, -5.828], [-6.21, 3.086, -5.842], [-3.113, 0.012, -5.822], [-3.113, 3.088, -5.83], [0.004, 0.015, -5.818], [0.007, 3.092, -5.829], [-7.765, 2.501, -4.931], [-7.765, 0.602, -4.931], [-4.659, 2.501, -4.931], [-4.659, 0.602, -4.931], [-1.553, 2.501, -4.931], [-1.553, 0.602, -4.931], [-4.659, 0.014, -3.138], [-4.659, 3.089, -3.138], [-1.553, 0.014, -3.138], [-1.553, 3.089, -3.138], [-7.765, 0.014, -3.138], [-7.765, 3.089, -3.138], [-6.212, 2.501, -2.242], [-6.212, 0.602, -2.242], [-3.106, 2.501, -2.242], [-3.106, 0.602, -2.242], [0.0, 2.501, -2.242], [0.0, 0.602, -2.242], [-3.106, 0.014, -0.448], [-3.106, 3.089, -0.448], [0.0, 0.014, -0.448], [0.0, 3.089, -0.448], [-6.212, 0.014, -0.448], [-6.212, 3.089, -0.448], [-4.659, 2.501, 0.448], [-4.659, 0.602, 0.448], [-1.553, 2.501, 0.448], [-1.553, 0.602, 0.448], [-7.765, 2.501, 0.448], [-7.765, 0.602, 0.448], [-1.553, 0.014, 2.242], [-1.553, 3.089, 2.242], [-7.765, 0.014, 2.242], [-7.765, 3.089, 2.242], [-4.659, 0.014, 2.242], [-4.659, 3.089, 2.242], [-3.106, 2.501, 3.138], [-3.106, 0.602, 3.138], [0.0, 2.501, 3.138], [0.0, 0.602, 3.138], [-6.212, 2.501, 3.138], [-6.212, 0.602, 3.138], [0.0, 0.014, 4.931], [0.0, 3.089, 4.931], [-6.212, 0.014, 4.931], [-6.212, 3.089, 4.931], [-3.106, 0.014, 4.931], [-3.106, 3.089, 4.931], [-1.552, 2.498, 5.819], [-1.549, 0.599, 5.844], [-7.769, 2.5, 5.815], [-7.768, 0.602, 5.841], [-4.658, 2.505, 5.815], [-4.657, 0.608, 5.836], [-4.639, 4.993, 7.602], [-7.784, 4.978, 7.609], [-1.537, 4.974, 7.618], [-1.549, 3.077, 7.633], [-7.781, 3.081, 7.634], [-4.658, 3.096, 7.639], [-6.216, 0.62, 8.489], [-6.223, 2.513, 8.479], [-3.087, 0.6, 8.523], [-3.099, 2.496, 8.51], [-0.014, 2.466, 8.52], [-9.311, 0.566, 8.577], [-6.194, 5.025, 10.219], [-3.042, 4.986, 10.288], [-3.093, 3.097, 10.331], [-0.016, 3.013, 10.344], [-6.259, 3.115, 10.346], [-0.0, 4.907, 10.364], [-4.635, 0.687, 11.114], [-4.666, 2.577, 11.17], [-7.816, 2.36, 11.163], [-7.74, 0.49, 11.29], [-1.56, 2.446, 11.276], [-1.526, 0.55, 11.298], [-6.733, 4.273, 12.688], [-4.234, 0.311, 12.892], [-4.96, 3.445, 12.95], [-7.686, 2.705, 13.028], [-1.624, 3.031, 13.043], [-1.47, 4.938, 13.21], [-8.185, 0.944, 13.623], [-3.325, 3.088, 13.875], [-5.926, 1.989, 13.953], [-0.9, 2.304, 14.705], [-7.952, 3.479, 14.877], [-5.651, 4.639, 14.958], [-3.236, 0.916, 15.09], [-0.572, 4.944, 15.966], [-7.616, 1.191, 16.111], [-2.88, 3.638, 16.17], [-5.257, 2.415, 16.185], [-4.891, 0.185, 17.342], [-2.49, 1.432, 17.316], [-7.241, 3.939, 17.32], [-0.211, 2.73, 17.243], [-4.546, 2.91, 18.501], [-2.181, 4.178, 18.471], [-6.896, 1.683, 18.523], [-9.19, 0.441, 18.462], [-4.184, 0.681, 19.678], [-1.834, 1.937, 19.658], [-6.528, 4.415, 19.714], [-8.826, 3.169, 19.69], [-3.837, 3.426, 20.836], [-1.453, 4.665, 20.843], [-6.161, 2.168, 20.911], [-8.471, 0.931, 20.911], [-3.506, 1.205, 22.005], [-1.139, 2.396, 22.031], [-5.844, 4.874, 22.081], [-8.127, 3.641, 22.122]]}, "structure_relaxed_in_r2scan": {"lattice_angstrom": [[0.0, 4.974, 0.0], [-9.318, 0.0, 0.0], [0.616, -0.004, 39.257]], "species": ["V", "V", "V", "V", "V", "V", "V", "V", "V", "V", "V", "V", "N", "N", "Al", "Al", "Al", "N", "Al", "Al", "N", "N", "N", "N", "Al", "Al", "N", "Al", "Al", "N", "Al", "N", "Al", "N", "N", "N", "N", "Al", "Al", "Al", "Al", "N", "Al", "N", "Al", "N", "Al", "N", "Al", "N", "Al", "N", "Al", "N", "Al", "N", "Al", "N", "Al", "N", "Al", "N", "Al", "N", "Al", "N", "Al", "N", "Al", "N", "Al", "N", "Al", "N", "Al", "N", "Al", "N", "Al", "N", "Al", "N", "Al", "N", "Al", "N", "Al", "N", "Al", "N", "Al", "N", "Al", "N", "Al", "N", "Al", "N", "Al", "N", "Al", "Al", "Al", "N", "N", "N", "N", "Al", "N", "Al", "Al", "N", "Al", "Al", "N", "N", "N", "Al", "N", "Al", "Al", "N", "Al", "N", "V", "Al", "N", "N", "N", "Al", "V", "V", "V", "V", "V", "V", "V", "V", "V", "V", "V", "V", "V", "V", "V", "V", "V", "V", "V", "V", "V", "V", "V", "V", "V", "V", "V", "V", "V", "V", "V"], "cartesian_positions_angstrom": [[-4.015, 3.834, -16.368], [-1.631, 5.1, -16.137], [-8.605, 1.362, -16.086], [-6.313, 2.618, -16.047], [-5.911, 0.281, -15.049], [-1.355, 2.845, -14.987], [-3.712, 1.566, -14.938], [-8.212, 3.971, -14.839], [-3.701, 4.192, -14.223], [-7.844, 1.375, -13.874], [-1.207, 0.388, -13.869], [-6.047, 3.055, -13.364], [-6.749, 4.865, -13.279], [-3.034, 0.553, -13.005], [-0.165, 2.89, -12.804], [-2.774, 2.387, -12.78], [-6.283, 4.949, -11.342], [-6.175, 3.055, -11.305], [-0.026, 0.127, -11.226], [-3.109, 4.957, -11.196], [-3.064, 3.082, -11.09], [-9.321, 3.21, -10.998], [-4.713, 0.574, -10.401], [-7.75, 0.634, -10.35], [-4.675, 2.47, -10.351], [-7.717, 2.524, -10.341], [-1.583, 0.64, -10.269], [-1.532, 2.523, -10.184], [-4.681, 4.977, -8.566], [-4.667, 3.075, -8.546], [-7.76, 4.992, -8.547], [-7.741, 3.094, -8.525], [-1.555, 4.995, -8.489], [-1.554, 3.107, -8.428], [-6.211, 0.601, -7.637], [-3.134, 0.6, -7.633], [-9.304, 0.611, -7.624], [-6.206, 2.499, -7.626], [-9.292, 2.511, -7.608], [-3.127, 2.5, -7.61], [-6.211, 0.014, -5.839], [-6.21, 3.088, -5.83], [-3.113, 0.014, -5.834], [-3.113, 3.089, -5.819], [0.004, 0.016, -5.83], [0.007, 3.093, -5.816], [-7.765, 2.501, -4.931], [-7.765, 0.602, -4.931], [-4.659, 2.501, -4.931], [-4.659, 0.602, -4.931], [-1.553, 2.501, -4.931], [-1.553, 0.602, -4.931], [-4.659, 0.014, -3.138], [-4.659, 3.089, -3.138], [-1.553, 0.014, -3.138], [-1.553, 3.089, -3.138], [-7.765, 0.014, -3.138], [-7.765, 3.089, -3.138], [-6.212, 2.501, -2.242], [-6.212, 0.602, -2.242], [-3.106, 2.501, -2.242], [-3.106, 0.602, -2.242], [0.0, 2.501, -2.242], [0.0, 0.602, -2.242], [-3.106, 0.014, -0.448], [-3.106, 3.089, -0.448], [0.0, 0.014, -0.448], [0.0, 3.089, -0.448], [-6.212, 0.014, -0.448], [-6.212, 3.089, -0.448], [-4.659, 2.501, 0.448], [-4.659, 0.602, 0.448], [-1.553, 2.501, 0.448], [-1.553, 0.602, 0.448], [-7.765, 2.501, 0.448], [-7.765, 0.602, 0.448], [-1.553, 0.014, 2.242], [-1.553, 3.089, 2.242], [-7.765, 0.014, 2.242], [-7.765, 3.089, 2.242], [-4.659, 0.014, 2.242], [-4.659, 3.089, 2.242], [-3.106, 2.501, 3.138], [-3.106, 0.602, 3.138], [0.0, 2.501, 3.138], [0.0, 0.602, 3.138], [-6.212, 2.501, 3.138], [-6.212, 0.602, 3.138], [0.0, 0.014, 4.931], [0.0, 3.089, 4.931], [-6.212, 0.014, 4.931], [-6.212, 3.089, 4.931], [-3.106, 0.014, 4.931], [-3.106, 3.089, 4.931], [-1.55, 2.5, 5.832], [-1.548, 0.6, 5.833], [-7.768, 2.5, 5.826], [-7.767, 0.601, 5.83], [-4.657, 2.504, 5.827], [-4.656, 0.606, 5.825], [-4.638, 4.997, 7.612], [-7.778, 4.983, 7.619], [-1.532, 4.982, 7.627], [-1.545, 3.084, 7.63], [-7.778, 3.085, 7.624], [-4.654, 3.097, 7.629], [-6.21, 0.62, 8.477], [-6.22, 2.514, 8.498], [-3.081, 0.608, 8.508], [-3.096, 2.506, 8.53], [-0.005, 2.48, 8.543], [-9.307, 0.578, 8.562], [-6.189, 5.02, 10.236], [-3.039, 5.002, 10.301], [-3.097, 3.112, 10.325], [-0.011, 3.036, 10.348], [-6.261, 3.114, 10.307], [0.011, 4.928, 10.383], [-4.625, 0.704, 11.082], [-4.685, 2.59, 11.176], [-7.797, 2.385, 11.2], [-7.724, 0.519, 11.246], [-1.561, 2.46, 11.277], [-1.522, 0.57, 11.28], [-6.822, 4.415, 12.796], [-4.289, 0.332, 12.893], [-4.994, 3.483, 12.911], [-7.692, 2.733, 13.066], [-1.648, 3.048, 13.034], [-1.491, 4.961, 13.207], [-8.276, 1.05, 13.784], [-3.353, 3.139, 13.903], [-5.88, 2.07, 13.994], [-0.991, 2.346, 14.734], [-7.995, 3.546, 14.888], [-5.714, 4.729, 15.053], [-3.289, 0.935, 15.111], [-0.64, 4.98, 15.973], [-7.679, 1.274, 16.172], [-2.956, 3.672, 16.19], [-5.33, 2.481, 16.202], [-4.994, 0.243, 17.362], [-2.582, 1.476, 17.324], [-7.351, 4.0, 17.339], [-0.279, 2.786, 17.262], [-4.664, 2.965, 18.462], [-2.258, 4.22, 18.414], [-7.017, 1.756, 18.505], [-9.307, 0.499, 18.425], [-4.327, 0.73, 19.605], [-1.959, 1.964, 19.606], [-6.659, 4.461, 19.661], [-8.96, 3.219, 19.644], [-4.011, 3.447, 20.774], [-1.625, 4.686, 20.785], [-6.344, 2.199, 20.817], [-8.635, 0.97, 20.843], [-3.703, 1.182, 21.904], [-1.344, 2.388, 21.904], [-6.05, 4.89, 21.927], [-8.328, 3.65, 21.998]]}}, {"contact_face": "(110)", "contact_strains_percent": [3.7, -5.2], "area_angstrom2": 61.8, "formula": "Al72N72V70", "electron_barrier_eV": 2.18, "hole_barrier_eV": 3.42, "interface_energy_J_per_m2": 2.41, "k_mesh": [6, 2, 1], "largest_force_eV_per_angstrom": 0.077, "relaxation_settled": true, "thickest_mixed_layer_angstrom": 0.0, "contact_atoms": 70, "contact_atoms_over_3.6_angstrom_from_the_semiconductors": 50, "structure_from_the_learned_potential": {"lattice_angstrom": [[0.0, 4.974, 0.0], [-12.424, 0.0, 0.0], [-2.177, 0.992, 39.56]], "species": ["V", "V", "V", "V", "V", "V", "V", "V", "V", "V", "V", "V", "V", "V", "V", "V", "V", "V", "V", "V", "N", "N", "N", "Al", "Al", "Al", "Al", "N", "Al", "Al", "Al", "Al", "N", "N", "N", "N", "N", "N", "N", "N", "Al", "Al", "Al", "Al", "N", "Al", "N", "N", "N", "Al", "Al", "Al", "Al", "N", "Al", "N", "Al", "N", "Al", "N", "Al", "N", "Al", "N", "Al", "N", "Al", "N", "Al", "N", "Al", "N", "Al", "N", "Al", "N", "Al", "N", "Al", "N", "Al", "N", "Al", "N", "Al", "N", "Al", "N", "Al", "N", "Al", "N", "Al", "N", "Al", "N", "Al", "N", "Al", "N", "Al", "N", "Al", "N", "Al", "N", "Al", "N", "Al", "N", "Al", "N", "Al", "N", "Al", "N", "Al", "N", "Al", "N", "Al", "N", "Al", "N", "Al", "N", "Al", "N", "Al", "N", "Al", "N", "Al", "Al", "Al", "N", "N", "N", "Al", "N", "Al", "Al", "Al", "Al", "N", "N", "N", "N", "N", "N", "N", "N", "Al", "Al", "Al", "Al", "N", "Al", "Al", "Al", "Al", "N", "N", "N", "V", "V", "V", "V", "V", "V", "V", "V", "V", "V", "V", "V", "V", "V", "V", "V", "V", "V", "V", "V", "V", "V", "V", "V", "V", "V", "V", "V", "V", "V", "V", "V", "V", "V", "V", "V", "V", "V", "V", "V", "V", "V", "V", "V", "V", "V", "V", "V", "V", "V"], "cartesian_positions_angstrom": [[-4.386, 1.197, -15.548], [-1.832, 4.673, -15.539], [-4.341, 3.68, -15.513], [-11.814, 0.711, -15.474], [-6.835, 0.185, -15.434], [-1.826, 2.193, -15.488], [-9.295, 4.2, -15.396], [-9.297, 1.722, -15.398], [-6.84, 2.665, -15.385], [-11.759, 3.209, -15.385], [-3.118, 0.503, -13.754], [-10.626, 0.176, -13.536], [-5.5, 4.353, -13.466], [-8.032, 0.882, -13.428], [-0.619, 3.913, -13.364], [-0.688, 1.454, -13.301], [-5.587, 1.917, -13.236], [-8.04, 3.377, -13.062], [-3.108, 2.978, -13.063], [-10.55, 2.661, -13.03], [-6.254, 3.108, -11.449], [-12.372, 3.027, -11.42], [-9.326, 3.07, -11.284], [-9.342, 4.978, -11.192], [-3.112, 0.061, -11.204], [-6.262, 0.068, -11.165], [-12.377, 4.98, -11.154], [-3.102, 3.121, -11.154], [-7.783, 2.487, -10.353], [-1.521, 2.487, -10.357], [-4.689, 2.521, -10.354], [-10.857, 2.463, -10.306], [-1.53, 0.601, -10.289], [-4.687, 0.628, -10.286], [-7.795, 0.613, -10.274], [-10.863, 0.578, -10.247], [-7.764, 3.084, -8.574], [-1.531, 3.08, -8.567], [-4.682, 3.093, -8.565], [-10.872, 3.07, -8.546], [-1.549, 4.977, -8.492], [-4.667, 4.991, -8.493], [-7.771, 4.98, -8.478], [-10.867, 4.963, -8.458], [-3.107, 0.601, -7.629], [-3.106, 2.501, -7.647], [-6.219, 0.602, -7.616], [-12.423, 0.591, -7.61], [-9.316, 0.594, -7.605], [-6.216, 2.498, -7.627], [-9.312, 2.488, -7.622], [-0.003, 2.485, -7.616], [-6.212, 0.013, -5.813], [-6.214, 3.088, -5.845], [-3.106, 0.015, -5.82], [-3.106, 3.087, -5.856], [-0.001, 0.01, -5.808], [0.001, 3.086, -5.84], [-9.316, 0.011, -5.805], [-9.316, 3.087, -5.845], [-7.765, 2.501, -4.931], [-7.765, 0.602, -4.931], [-4.659, 2.501, -4.931], [-4.659, 0.602, -4.931], [-1.553, 2.501, -4.931], [-1.553, 0.602, -4.931], [-10.871, 2.501, -4.931], [-10.871, 0.602, -4.931], [-4.659, 0.014, -3.138], [-4.659, 3.089, -3.138], [-1.553, 0.014, -3.138], [-1.553, 3.089, -3.138], [-10.871, 0.014, -3.138], [-10.871, 3.089, -3.138], [-7.765, 0.014, -3.138], [-7.765, 3.089, -3.138], [-6.212, 2.501, -2.242], [-6.212, 0.602, -2.242], [-3.106, 2.501, -2.242], [-3.106, 0.602, -2.242], [0.0, 2.501, -2.242], [0.0, 0.602, -2.242], [-9.318, 2.501, -2.242], [-9.318, 0.602, -2.242], [-3.106, 0.014, -0.448], [-3.106, 3.089, -0.448], [0.0, 0.014, -0.448], [0.0, 3.089, -0.448], [-9.318, 0.014, -0.448], [-9.318, 3.089, -0.448], [-6.212, 0.014, -0.448], [-6.212, 3.089, -0.448], [-4.659, 2.501, 0.448], [-4.659, 0.602, 0.448], [-1.553, 2.501, 0.448], [-1.553, 0.602, 0.448], [-10.871, 2.501, 0.448], [-10.871, 0.602, 0.448], [-7.765, 2.501, 0.448], [-7.765, 0.602, 0.448], [-1.553, 0.014, 2.242], [-1.553, 3.089, 2.242], [-10.871, 0.014, 2.242], [-10.871, 3.089, 2.242], [-7.765, 0.014, 2.242], [-7.765, 3.089, 2.242], [-4.659, 0.014, 2.242], [-4.659, 3.089, 2.242], [-3.106, 2.501, 3.138], [-3.106, 0.602, 3.138], [0.0, 2.501, 3.138], [0.0, 0.602, 3.138], [-9.318, 2.501, 3.138], [-9.318, 0.602, 3.138], [-6.212, 2.501, 3.138], [-6.212, 0.602, 3.138], [0.0, 0.014, 4.931], [0.0, 3.089, 4.931], [-9.318, 0.014, 4.931], [-9.318, 3.089, 4.931], [-6.212, 0.014, 4.931], [-6.212, 3.089, 4.931], [-3.106, 0.014, 4.931], [-3.106, 3.089, 4.931], [-1.551, 2.499, 5.805], [-1.552, 0.602, 5.845], [-10.871, 2.501, 5.813], [-10.873, 0.603, 5.844], [-7.764, 2.502, 5.82], [-7.765, 0.602, 5.856], [-4.66, 2.498, 5.808], [-4.658, 0.601, 5.84], [-4.66, 4.975, 7.616], [-1.545, 4.978, 7.623], [-10.874, 4.987, 7.626], [-1.549, 3.084, 7.605], [-4.656, 3.08, 7.61], [-10.876, 3.091, 7.616], [-7.764, 4.99, 7.647], [-7.763, 3.09, 7.628], [-3.1, 2.48, 8.457], [-0.005, 2.497, 8.478], [-9.324, 2.506, 8.491], [-6.206, 2.493, 8.491], [-3.106, 0.586, 8.546], [-9.339, 0.609, 8.565], [-6.188, 0.596, 8.567], [-12.421, 0.602, 8.573], [-3.095, 3.07, 10.246], [-0.025, 3.106, 10.274], [-9.341, 3.116, 10.284], [-6.187, 3.09, 10.288], [-3.089, 4.955, 10.308], [-9.346, 5.01, 10.354], [-6.178, 4.976, 10.358], [-0.016, 4.98, 10.354], [-7.76, 0.636, 11.155], [-4.61, 2.498, 11.151], [-10.917, 2.56, 11.165], [-7.767, 2.548, 11.201], [-1.574, 2.5, 11.192], [-1.559, 0.592, 11.283], [-4.607, 0.542, 11.426], [-10.911, 0.624, 11.453], [-2.786, 0.18, 13.037], [-7.771, 0.5, 13.066], [-0.278, 0.893, 13.069], [-10.257, 4.417, 13.241], [-5.344, 3.952, 13.297], [-5.279, 1.435, 13.363], [-0.27, 3.375, 13.447], [-10.164, 1.872, 13.473], [-2.862, 2.67, 13.543], [-7.781, 2.996, 13.751], [-11.498, 0.182, 15.402], [-3.997, 0.73, 15.389], [-1.534, 4.215, 15.408], [-1.531, 1.72, 15.409], [-6.49, 4.683, 15.485], [-11.496, 2.675, 15.448], [-4.05, 3.204, 15.475], [-9.001, 1.197, 15.522], [-6.497, 2.189, 15.538], [-9.049, 3.687, 15.555], [-2.761, 2.45, 17.613], [-0.304, 3.432, 17.608], [-2.763, 4.942, 17.59], [-0.311, 0.935, 17.599], [-10.264, 1.93, 17.647], [-7.75, 2.932, 17.671], [-10.254, 4.422, 17.632], [-7.757, 0.442, 17.657], [-5.252, 1.436, 17.609], [-5.244, 3.933, 17.633], [-1.528, 1.692, 19.78], [-11.486, 2.678, 19.79], [-1.528, 4.181, 19.776], [-11.483, 0.19, 19.797], [-9.004, 1.18, 19.81], [-6.507, 2.182, 19.78], [-9.008, 3.669, 19.8], [-6.504, 4.669, 19.781], [-4.004, 0.696, 19.77], [-4.009, 3.185, 19.76], [-0.282, 0.949, 21.951], [-10.248, 1.93, 21.968], [-0.282, 3.442, 21.973], [-10.254, 4.408, 21.981], [-7.778, 0.435, 21.932], [-5.259, 1.439, 21.893], [-7.766, 2.927, 21.95], [-5.264, 3.924, 21.909], [-2.765, 4.914, 21.948], [-2.756, 2.436, 21.922]]}, "structure_relaxed_in_r2scan": {"lattice_angstrom": [[0.0, 4.974, 0.0], [-12.424, 0.0, 0.0], [-2.184, 1.049, 39.536]], "species": ["V", "V", "V", "V", "V", "V", "V", "V", "V", "V", "V", "V", "V", "V", "V", "V", "V", "V", "V", "V", "N", "N", "N", "Al", "Al", "Al", "Al", "N", "Al", "Al", "Al", "Al", "N", "N", "N", "N", "N", "N", "N", "N", "Al", "Al", "Al", "Al", "N", "Al", "N", "N", "N", "Al", "Al", "Al", "Al", "N", "Al", "N", "Al", "N", "Al", "N", "Al", "N", "Al", "N", "Al", "N", "Al", "N", "Al", "N", "Al", "N", "Al", "N", "Al", "N", "Al", "N", "Al", "N", "Al", "N", "Al", "N", "Al", "N", "Al", "N", "Al", "N", "Al", "N", "Al", "N", "Al", "N", "Al", "N", "Al", "N", "Al", "N", "Al", "N", "Al", "N", "Al", "N", "Al", "N", "Al", "N", "Al", "N", "Al", "N", "Al", "N", "Al", "N", "Al", "N", "Al", "N", "Al", "N", "Al", "N", "Al", "N", "Al", "N", "Al", "Al", "Al", "N", "N", "N", "Al", "N", "Al", "Al", "Al", "Al", "N", "N", "N", "N", "N", "N", "N", "N", "Al", "Al", "Al", "Al", "N", "Al", "Al", "Al", "Al", "N", "N", "N", "V", "V", "V", "V", "V", "V", "V", "V", "V", "V", "V", "V", "V", "V", "V", "V", "V", "V", "V", "V", "V", "V", "V", "V", "V", "V", "V", "V", "V", "V", "V", "V", "V", "V", "V", "V", "V", "V", "V", "V", "V", "V", "V", "V", "V", "V", "V", "V", "V", "V"], "cartesian_positions_angstrom": [[-4.404, 1.14, -15.596], [-1.844, 4.626, -15.602], [-4.33, 3.618, -15.496], [-11.841, 0.659, -15.533], [-6.835, 0.155, -15.454], [-1.841, 2.153, -15.48], [-9.314, 4.156, -15.43], [-9.3, 1.694, -15.442], [-6.837, 2.634, -15.398], [-11.757, 3.162, -15.397], [-3.133, 0.496, -13.812], [-10.628, 0.19, -13.593], [-5.529, 4.325, -13.459], [-8.038, 0.876, -13.488], [-0.622, 3.905, -13.387], [-0.704, 1.435, -13.365], [-5.591, 1.878, -13.279], [-8.089, 3.372, -13.118], [-3.116, 2.966, -13.086], [-10.545, 2.661, -13.077], [-6.229, 3.128, -11.443], [-12.388, 3.041, -11.407], [-9.326, 3.082, -11.297], [-9.332, 5.012, -11.218], [-3.112, 0.091, -11.244], [-6.252, 0.103, -11.18], [-12.387, 5.01, -11.18], [-3.102, 3.134, -11.16], [-7.766, 2.511, -10.38], [-1.525, 2.5, -10.374], [-4.682, 2.534, -10.369], [-10.868, 2.487, -10.333], [-1.534, 0.616, -10.274], [-4.681, 0.646, -10.263], [-7.791, 0.634, -10.261], [-10.859, 0.597, -10.248], [-7.761, 3.098, -8.568], [-1.533, 3.091, -8.554], [-4.678, 3.106, -8.551], [-10.872, 3.083, -8.543], [-1.552, 4.988, -8.506], [-4.662, 5.003, -8.502], [-7.769, 4.995, -8.492], [-10.868, 4.978, -8.479], [-3.105, 0.608, -7.616], [-3.106, 2.508, -7.656], [-6.219, 0.611, -7.607], [-12.422, 0.599, -7.605], [-9.317, 0.602, -7.602], [-6.214, 2.507, -7.636], [-9.311, 2.498, -7.639], [-0.003, 2.495, -7.627], [-6.212, 0.016, -5.822], [-6.215, 3.091, -5.836], [-3.106, 0.016, -5.828], [-3.106, 3.089, -5.846], [-0.002, 0.012, -5.819], [0.002, 3.088, -5.833], [-9.317, 0.014, -5.817], [-9.316, 3.088, -5.841], [-7.765, 2.501, -4.931], [-7.765, 0.602, -4.931], [-4.659, 2.501, -4.931], [-4.659, 0.602, -4.931], [-1.553, 2.501, -4.931], [-1.553, 0.602, -4.931], [-10.871, 2.501, -4.931], [-10.871, 0.602, -4.931], [-4.659, 0.014, -3.138], [-4.659, 3.089, -3.138], [-1.553, 0.014, -3.138], [-1.553, 3.089, -3.138], [-10.871, 0.014, -3.138], [-10.871, 3.089, -3.138], [-7.765, 0.014, -3.138], [-7.765, 3.089, -3.138], [-6.212, 2.501, -2.242], [-6.212, 0.602, -2.242], [-3.106, 2.501, -2.242], [-3.106, 0.602, -2.242], [0.0, 2.501, -2.242], [0.0, 0.602, -2.242], [-9.318, 2.501, -2.242], [-9.318, 0.602, -2.242], [-3.106, 0.014, -0.448], [-3.106, 3.089, -0.448], [0.0, 0.014, -0.448], [0.0, 3.089, -0.448], [-9.318, 0.014, -0.448], [-9.318, 3.089, -0.448], [-6.212, 0.014, -0.448], [-6.212, 3.089, -0.448], [-4.659, 2.501, 0.448], [-4.659, 0.602, 0.448], [-1.553, 2.501, 0.448], [-1.553, 0.602, 0.448], [-10.871, 2.501, 0.448], [-10.871, 0.602, 0.448], [-7.765, 2.501, 0.448], [-7.765, 0.602, 0.448], [-1.553, 0.014, 2.242], [-1.553, 3.089, 2.242], [-10.871, 0.014, 2.242], [-10.871, 3.089, 2.242], [-7.765, 0.014, 2.242], [-7.765, 3.089, 2.242], [-4.659, 0.014, 2.242], [-4.659, 3.089, 2.242], [-3.106, 2.501, 3.138], [-3.106, 0.602, 3.138], [0.0, 2.501, 3.138], [0.0, 0.602, 3.138], [-9.318, 2.501, 3.138], [-9.318, 0.602, 3.138], [-6.212, 2.501, 3.138], [-6.212, 0.602, 3.138], [0.0, 0.014, 4.931], [0.0, 3.089, 4.931], [-9.318, 0.014, 4.931], [-9.318, 3.089, 4.931], [-6.212, 0.014, 4.931], [-6.212, 3.089, 4.931], [-3.106, 0.014, 4.931], [-3.106, 3.089, 4.931], [-1.552, 2.501, 5.817], [-1.551, 0.602, 5.841], [-10.87, 2.503, 5.823], [-10.873, 0.604, 5.837], [-7.765, 2.503, 5.828], [-7.765, 0.602, 5.846], [-4.66, 2.499, 5.82], [-4.657, 0.601, 5.833], [-4.661, 4.982, 7.628], [-1.545, 4.986, 7.64], [-10.872, 4.995, 7.637], [-1.55, 3.09, 7.602], [-4.655, 3.086, 7.605], [-10.876, 3.098, 7.608], [-7.764, 4.996, 7.656], [-7.763, 3.096, 7.616], [-3.101, 2.493, 8.479], [-0.002, 2.51, 8.494], [-9.32, 2.517, 8.504], [-6.21, 2.502, 8.505], [-3.106, 0.597, 8.544], [-9.336, 0.62, 8.552], [-6.191, 0.605, 8.553], [-12.419, 0.613, 8.569], [-3.09, 3.086, 10.249], [-0.022, 3.123, 10.262], [-9.338, 3.134, 10.266], [-6.192, 3.104, 10.273], [-3.101, 4.976, 10.334], [-9.339, 5.022, 10.37], [-6.184, 4.988, 10.373], [0.002, 5.001, 10.382], [-7.759, 0.648, 11.161], [-4.621, 2.525, 11.175], [-10.909, 2.593, 11.186], [-7.768, 2.577, 11.245], [-1.56, 2.53, 11.219], [-1.559, 0.599, 11.298], [-4.623, 0.556, 11.407], [-10.886, 0.643, 11.447], [-2.777, 0.176, 13.079], [-7.778, 0.486, 13.089], [-0.322, 0.886, 13.12], [-10.248, 4.377, 13.286], [-5.356, 3.935, 13.354], [-5.284, 1.426, 13.382], [-0.269, 3.369, 13.498], [-10.183, 1.85, 13.469], [-2.862, 2.683, 13.584], [-7.795, 2.988, 13.812], [-11.502, 0.167, 15.42], [-3.997, 0.696, 15.384], [-1.536, 4.204, 15.442], [-1.55, 1.693, 15.43], [-6.504, 4.652, 15.469], [-11.493, 2.663, 15.472], [-4.07, 3.167, 15.515], [-8.998, 1.142, 15.506], [-6.508, 2.146, 15.59], [-9.068, 3.637, 15.612], [-2.776, 2.422, 17.602], [-0.296, 3.415, 17.611], [-2.757, 4.915, 17.585], [-0.331, 0.918, 17.593], [-10.291, 1.91, 17.642], [-7.755, 2.892, 17.671], [-10.246, 4.402, 17.64], [-7.754, 0.408, 17.653], [-5.267, 1.404, 17.593], [-5.234, 3.901, 17.629], [-1.544, 1.672, 19.757], [-11.485, 2.672, 19.773], [-1.526, 4.157, 19.782], [-11.496, 0.186, 19.773], [-9.02, 1.162, 19.796], [-6.513, 2.161, 19.756], [-8.99, 3.653, 19.796], [-6.509, 4.645, 19.767], [-4.029, 0.672, 19.733], [-4.002, 3.166, 19.753], [-0.296, 0.936, 21.92], [-10.241, 1.925, 21.937], [-0.273, 3.435, 21.946], [-10.262, 4.406, 21.957], [-7.802, 0.433, 21.917], [-5.283, 1.423, 21.861], [-7.766, 2.93, 21.921], [-5.272, 3.919, 21.885], [-2.786, 4.911, 21.921], [-2.76, 2.432, 21.887]]}}], "notes_on_the_results": {"notes": ["the search could add or remove atoms at the chemical potentials given, as if from a reservoir, and the interface energy includes what that gained; had the two crystals been their only source, with pure elements left over, the same cells would give 2.28 J/m², or less if those elements reacted in turn"]}, "run_times": ["structure search with the learned potential PET-MAD, 6 runs (161 to 216 atoms): 466 to 1,102 s each on 16 vCPUs (AMD EPYC, Intel Xeon).", "r²SCAN relaxation in our DFT code, 4 runs (161 to 216 atoms): 241 to 730 s each on 16 vCPUs (AMD EPYC, Intel Xeon).", "r²SCAN single point in our DFT code (216 atoms): 1,460 s on 16 vCPUs (AMD EPYC).", "r²SCAN single point in our DFT code, 3 runs (161 to 214 atoms): 175 to 236 s each on 16 vCPUs (AMD EPYC, Intel Xeon)."]}